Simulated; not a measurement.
{"formula": "Cs2KU2Si4O14", "space_group": "P2/m", "property": "magnetic ground state among collinear orders", "method": {"name": "r²SCAN+U (U = 1 eV on uranium)", "program": "dft", "known_error": "On oxides and halides of Ce and uranium we have tested it on only two measured magnets, which are too few to give its error."}, "notes": ["The moments are spins alone, and a site's is that within a sphere whose radius is about 0.4 of its atom's shortest bond.", "A label such as U1 counts that element's sites, in the structure's order.", "The values with spin–orbit coupling rest on a further run, with no atom moved and the spins started along c. All the others leave it out.", "The moments on uranium are the spins alone, without the orbital moment, which opposes the spin and is usually as large or larger. The real moments on uranium, and their order, may be quite different, or they may vanish.", "In our tests on UO₂, CeO₂ and CeF₃, the gap in r²SCAN+U was about 1 to 3 eV too narrow (against the measured gaps in Chen and Kaltsoyannis, J. Phys. Chem. C 126, 11426, 2022; Lukens et al., Chemical Science, 2023; and Itoh et al., Journal of Luminescence, 2009).", "With spin–orbit coupling a gap in r²SCAN+U is usually too narrow, so it needn't be nearer the real one than the gap without.", "With a U, an order of the f orbitals can distort a crystal far more than it really does."], "caution": "Some of these results are doubtful; see the notes after them.", "structure": {"cell": {"a": 7.222, "b": 7.635, "c": 7.293, "beta": 108.26}, "sites": [["Cs", "2m", 0.2178, 0, 0.7852], ["K", "1b", 0, 0.5, 0], ["U", "1e", 0.5, 0.5, 0], ["U", "1f", 0, 0.5, 0.5], ["Si", "4o", 0.3099, 0.205, 0.3085], ["O", "2l", 0.5, 0.2029, 0.5], ["O", "2m", 0.2524, 0, 0.2486], ["O", "2n", 0.2587, 0.5, 0.7685], ["O", "4o", 0.1258, 0.2933, 0.3518], ["O", "4o", 0.3577, 0.2938, 0.1281]], "relaxed_in": "r²SCAN+U (U = 1 eV on uranium)", "starting_structure": "a measured one from the Crystallography Open Database"}, "values": {"magnetic_order": "ferrimagnetic", "kind_of_order_is_decided_in_this_method": false, "net_moment_μB_per_formula_unit": 1.0, "magnetisation_T": 0.031, "site_moments_μB": {"U1": -0.84, "U2": 1.69}, "with_spin_orbit": {"sizes_of_spin_moments_μB": {"U": {"from": 0.77, "to": 1.59}}, "net_spin_moment_μB_per_formula_unit": 0.96}, "without_it_on_the_same_k_points": {"sizes_of_spin_moments_μB": {"U": {"from": 0.84, "to": 1.69}}, "net_spin_moment_μB_per_formula_unit": 1.0}, "list_of_orders": [{"order": "spins opposed in all of the U1–U2 pairs at 4.25 Å, none at 5.88 Å, all of the U1–U1 pairs at 7.22 Å and none at 7.64 Å", "energy_meV_per_magnetic_atom": -2.5}, {"order": "spins opposed in all of the U1–U2 pairs at 4.25 Å, none at 5.88 Å, all of the U1–U1 pairs at 7.22 Å and all at 7.64 Å", "energy_meV_per_magnetic_atom": -2.3}, {"order": "spins opposed in all of the U1–U2 pairs at 4.25 Å, all at 5.88 Å, none of the U1–U1 pairs at 7.22 Å and all at 7.64 Å", "energy_meV_per_magnetic_atom": -2.1}, {"order": "the ground state's order (spins opposed in all of the U1–U2 pairs at 4.25 Å, all at 5.88 Å, none of the U1–U1 pairs at 7.22 Å and none at 7.64 Å)", "energy_meV_per_magnetic_atom": -1.8}, {"order": "parallel spins", "energy_meV_per_magnetic_atom": 0}]}, "ground_state": {"method": "r²SCAN+U", "program": "dft", "energy_above_hull_meV_per_atom": 0}, "notes_on_the_results": {"notes": ["By their coarse meshes of k-points, the list's energies can be several meV off.", "The crystal's relaxation began in space group Cmmm with 23 atoms in the primitive cell, and didn't keep that symmetry.", "The magnetic order is undecided, since the lowest states are too close to rank with confidence. One of them has opposed spins and no net moment, and the values are for another. Spins are opposed in all of the U1–U2 pairs at 4.25 Å and in all at 5.88 Å. The pairs that O bridges at over 140° are U–O–U at 4.25 Å (177°), all opposed.", "No state is clearly lower than this one, of those found from 13 collinear starts. The list's distances and energies, per U, are from rougher runs with fewer k-points, on the structure relaxed from parallel spins. With the full k-points, and relaxed only where that promised a gain, this state lies 1.9 meV per U below parallel spins. Relaxing this order promised next to no gain, so its structure is the one to which the parallel start relaxed. The list leaves out further states, from −1.1 up.", "The electrons with a U may settle in several states, and this is the lowest that a search found in this cell. The orbitals with a U have less symmetry than the starting structure, and the atoms were free to follow."]}}